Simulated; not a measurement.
{"formula": "NaCrSi2O6", "space_group": "C2/c", "property": "the elastic constants, and the bulk, shear and Young's moduli", "method": {"name": "small strains, starting from the crystal as relaxed in LDA", "program": "our DFT code", "run_in": "LDA", "as_run": ["Our DFT code strained the relaxed crystal, in LDA."], "in_general": "The cell is strained slightly along each independent direction, its atoms are relaxed, and the elastic constants are read from the stresses, in the ground state's own method and magnetic order. The moduli are Hill's means for a dense polycrystal at 0 K. They say how a perfect crystal gives at first, and nothing of when it yields or breaks. Our DFT code, VASP or ABINIT gives the forces and stresses, and our own scripts fit the constants to them. Outside our DFT code they also relax the atoms, and they correct VASP's stress for its cutoff."}, "notes": ["Our DFT code strained the relaxed crystal, in LDA."], "values": {"bulk_modulus_in_GPa": 130, "shear_modulus_in_GPa": 74, "Young's_modulus_in_GPa": 186}, "structure": {"cell": {"a": 9.501, "b": 8.573, "c": 5.211, "beta": 107.63}, "sites": [["Na", "4e", 0, 0.2008, 0.25], ["Cr", "4e", 0, 0.5886, 0.25], ["Si", "8f", 0.2067, 0.0935, 0.7668], ["O", "8f", 0.1133, 0.4187, 0.1367], ["O", "8f", 0.1386, 0.2635, 0.6946], ["O", "8f", 0.1443, 0.0099, 0.991]], "relaxed_in": "LDA", "starting_structure": "a measured one from the Crystallography Open Database"}, "notes_on_the_results": {"notes": ["Elastic constants in GPa (atoms relaxed under strains of about 1%, x along a and y in the plane of a and b): C₁₁ = 235, C₁₂ = 99.0, C₁₃ = 67.3, C₂₂ = 216, C₂₃ = 64.8, C₃₃ = 287, C₄₄ = 65.9, C₅₅ = 50.6, C₆₆ = 102, C₁₅ = 17.6, C₂₅ = 16.1, C₃₅ = 18.7, C₄₆ = −3.6.", "A polycrystal, by Hill's mean: bulk modulus 130 GPa, shear modulus 73.9 GPa, Young's modulus 186 GPa, Poisson's ratio 0.26."]}, "run_times": {"this_calculation": ["Our DFT code, LDA relaxation in a fixed cell for the elastic constants, 9 runs (20 atoms, 108 k-points, spin-polarised): from 26 s (2 steps) to 1.7 min (5 steps) on 16 vCPUs, summing to 8.4 min."]}}